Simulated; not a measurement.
{"formula": "Mg6Ir2Pd", "space_group": "P-3m1", "property": "orbital make-up of the electronic states", "method": {"name": "r²SCAN, with Löwdin's projections of the states", "program": "our DFT code", "known_error": "In our tests on 61 crystals, our DFT code and VASP agreed within 0.05 eV on a centre and 1 point on a share nine times in ten, but another choice of orbitals often changes a share by 10 to 60% of itself, and typically moves a centre by 0.1 eV, or by 0.3 for an early metal's d and 0.7 for a metal's p."}, "notes": ["Our DFT code projects the states on free atoms' orbitals, made orthogonal by Löwdin's method, and our own script averages over energy, so counts and shares are approximate.", "A shell's centre is the mean energy of the middle 80% of its filled states, over all its element's atoms, and its marks are the means around their 10% and 90% points. Its count includes its share of the bonds, so a formally empty shell has one too.", "Energies are from the Fermi level, and states are counted down to −12 eV. A shell may have gaps between its marks, so its centre is a mean and needn't be a level. Weight in a distant band can pull a mark far out, and the centre too.", "Densities of states are of both spins, and are converged to about 5%, except beside narrow peaks and in dips. Those at the Fermi level are averaged over about 0.1 eV, so beside a steep edge they take in its tail.", "These states are calculated without spin–orbit coupling, which would split Ir 5d."], "caution": "Some of these results are doubtful; see the notes after them.", "values": {"filled_shells": {"Ir 5d": {"electrons_per_atom": 8.8, "centre_eV": -2.21, "lower_mark_eV": -3.7, "upper_mark_eV": -1.3}, "Pd 4d": {"electrons_per_atom": 9.7, "centre_eV": -3.36, "lower_mark_eV": -4.3, "upper_mark_eV": -2.0}}, "states_at_the_fermi_level_per_eV_per_atom": 0.22, "mean_states_per_eV_per_atom_in_ranges_from_the_fermi_level": {"−1.5 to 0 eV": 0.4, "−0.3 to 0 eV": 0.25, "0 to 0.3 eV": 0.22, "0 to 1.5 eV": 0.33}, "shares_at_the_fermi_level_percent": {"Ir 5d": 23, "Pd 4d": 3, "the rest": 74}, "states_at_the_fermi_level_per_eV_per_atom_of_its_element": {"Ir 5d": 0.23, "Pd 4d": 0.066}}, "structure": {"cell": {"a": 4.518, "c": 8.427}, "sites": [["Mg", "2c", 0, 0, 0.3], ["Mg", "2d", "1/3", "2/3", 0.0928], ["Mg", "2d", "1/3", "2/3", 0.4328], ["Ir", "2d", "1/3", "2/3", 0.7561], ["Pd", "1a", 0, 0, 0]], "relaxed_in": "r²SCAN", "starting_structure": "a calculated one from the Alexandria database"}, "ground_state": {"method": "r²SCAN", "program": "our DFT code", "energy_above_hull_meV_per_atom": 24, "magnetic_order": "none"}, "notes_on_the_results": {"notes": ["Within 1.5 eV of the Fermi level the density of states, per eV and atom and averaged over about 0.1 eV, is highest (1.04) at −1.45 eV. Within 1.5 eV of the Fermi level it is lowest (0.21) at −1.10 eV.", "The rest of the states lies in shells that aren't named, such as most elements' outer s, or in no orbital, as between the atoms. At the Fermi level it is so large that the named shells are a poor description. Most metals' empty p shells aren't projected on, so their neighbours' counts and shares take in part of that weight."]}, "run_times": {"this_property": ["Our DFT code, r²SCAN single point with density of states (9 atoms, 405 k-points, 2,312-point k-mesh for the density of states): 14 s on 16 vCPUs (AMD EPYC)."]}}